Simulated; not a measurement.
{"formula": "HfZr2Ni3PdAs4", "space_group": "Pm", "property": "Seebeck coefficient against doping and temperature", "of": {"carriers": "holes"}, "method": {"name": "Boltzmann equation at a constant relaxation time, on r²SCAN's bands with spin–orbit coupling", "program": "The DFT code and BoltzTraP2 26.3.1", "known_error": "In our tests on six undoped semimetals at 300 K, it had the wrong sign in four, and missed the measured coefficients by 9 to 177 μV/K. In later tests with the DFT code on ScAs and WSi₂, whose bands overlap by over 1 eV, it had the right signs, and missed their small coefficients by up to 7 μV/K. Our only test on a doped crystal whose bands overlap by over 0.1 eV in r²SCAN was Cu₃SbSe₄, which is really a semiconductor, and there it missed measured coefficients by up to 340 μV/K."}, "notes": ["BoltzTraP2 interpolated the bands from 649 k-points that symmetry leaves distinct, and misses further points near the edges by about 1 meV.", "Each mass is that of one parabolic band with as many holes and the same conductivity or Seebeck coefficient. Those are of the holes alone, and count the undoped crystal's own among them.", "The values without an axis are for grains of all orientations side by side. In so low a symmetry the axes are the conductivity's principal ones, which are found anew at each doping and temperature.", "While one sign of carrier conducts, the coefficient depends on how the relaxation time changes with energy, and not on its length. The second set of values has scattering in proportion to the density of states, which in doped crystals missed measurements by more, nearly always falling short, and sometimes had the wrong sign. Among undoped semimetals it had the measured sign in CoSi, NbP, NbAs, TaAs and ScAs, but on r²SCAN's bands not in Fe₂VAl.", "Doping only moves the Fermi level in the static crystal's bands, which is crude at 10²¹ per cm³. Phonon drag and polarons are left out, and whether the crystal can be so doped or so heated isn't calculated."], "caution": "Some of these results are doubtful; see the notes after them.", "values": {"net_doping_per_cm3": [1e+18, 1e+19, 1e+20, 1e+21], "seebeck_coefficient_microvolt_per_K": {"300 K": [-1, -1, 2, 17], "600 K": [-9, -9, -6, 17], "900 K": [-16, -15, -13, 7]}, "seebeck_coefficient_with_scattering_by_density_of_states_microvolt_per_K": {"300 K": [2, 2, 3, 3], "600 K": [14, 14, 13, 3], "900 K": [17, 16, 15, 3]}, "seebeck_coefficient_by_axis_microvolt_per_K": {"best conducting": {"300 K": [23, 23, 24, 27], "600 K": [33, 33, 35, 41], "900 K": [38, 38, 40, 45]}, "second": {"300 K": [-25, -25, -23, 2], "600 K": [-47, -47, -45, -24], "900 K": [-65, -65, -64, -51]}, "third": {"300 K": [-9, -8, -5, 7], "600 K": [-34, -34, -30, 2], "900 K": [-50, -50, -47, -16]}}, "conductivity_over_relaxation_time_1e18_per_ohm_m_s": {"300 K": [22, 22, 22, 26], "600 K": [24, 24, 24, 26], "900 K": [27, 27, 27, 27]}, "conductivity_over_relaxation_time_by_axis_1e18_per_ohm_m_s": {"best conducting": {"300 K": [29, 29, 30, 43], "600 K": [32, 32, 33, 44], "900 K": [36, 36, 37, 44]}, "second": {"300 K": [25, 25, 24, 21], "600 K": [27, 27, 26, 22], "900 K": [28, 28, 28, 23]}, "third": {"300 K": [12, 12, 12, 13], "600 K": [14, 14, 14, 13], "900 K": [16, 16, 15, 14]}}, "undoped_seebeck_coefficient_microvolt_per_K": {"300 K": -1, "600 K": -9, "900 K": -16}, "undoped_seebeck_coefficient_with_scattering_by_density_of_states_microvolt_per_K": {"300 K": 2, "600 K": 14, "900 K": 17}, "undoped_seebeck_coefficient_by_axis_microvolt_per_K": {"best conducting": {"300 K": 23, "600 K": 33, "900 K": 38}, "second": {"300 K": -25, "600 K": -47, "900 K": -65}, "third": {"300 K": -9, "600 K": -34, "900 K": -50}}, "undoped_conductivity_over_relaxation_time_1e18_per_ohm_m_s": {"300 K": 22, "600 K": 24, "900 K": 27}, "undoped_conductivity_over_relaxation_time_by_axis_1e18_per_ohm_m_s": {"best conducting": {"300 K": 29, "600 K": 32, "900 K": 36}, "second": {"300 K": 25, "600 K": 27, "900 K": 29}, "third": {"300 K": 12, "600 K": 14, "900 K": 16}}, "undoped_carriers_of_each_sign_per_cm3": {"300 K": 3.6e+20, "600 K": 4.9e+20, "900 K": 7.1e+20}, "fermi_level_below_the_valence_band_top_eV": {"300 K": [0.23, 0.24, 0.25, 0.35], "600 K": [0.24, 0.24, 0.25, 0.35], "900 K": [0.26, 0.26, 0.27, 0.35]}, "conductivity_mass_in_electron_masses": {"300 K": [0.82, 0.82, 0.85, 1.2], "600 K": [1.0, 1.0, 1.0, 1.4], "900 K": [1.3, 1.3, 1.3, 1.7]}, "seebeck_mass_in_electron_masses": {"300 K": [0.93, 0.94, 0.96, 0.99], "600 K": [0.93, 0.93, 0.94, 0.88], "900 K": [0.91, 0.91, 0.91, 0.84]}, "highest_power_factor_over_relaxation_time_1e10_W_per_m_K2_s": {"300 K": 0.71, "600 K": 0.72, "900 K": 0.14}, "doping_at_that_power_factor_per_cm3": {"300 K": 1e+21, "600 K": 1e+21, "900 K": 1e+21}, "seebeck_coefficient_at_that_power_factor_microvolt_per_K": {"300 K": 17, "600 K": 17, "900 K": 7}, "overlap_of_these_bands_eV": 0.36}, "structure": {"cell": {"a": 6.509, "b": 3.841, "c": 7.263, "beta": 91.3}, "sites": [["Hf", "1a", 0, 0, 0], ["Zr", "1b", 0.0581, 0.5, 0.6204], ["Zr", "1b", 0.5495, 0.5, 0.4758], ["Ni", "1a", 0.8912, 0, 0.3632], ["Ni", "1b", 0.1407, 0.5, 0.2496], ["Ni", "1b", 0.6791, 0.5, 0.8605], ["Pd", "1a", 0.3814, 0, 0.7516], ["As", "1a", 0.2647, 0, 0.4018], ["As", "1a", 0.7689, 0, 0.6799], ["As", "1b", 0.2925, 0.5, 0.9546], ["As", "1b", 0.7671, 0.5, 0.1777]], "relaxed_in": "r²SCAN", "starting_structure": "a calculated one from the Open Quantum Materials Database"}, "ground_state": {"method": "r²SCAN", "program": "dft", "energy_above_hull_meV_per_atom": 36, "magnetic_order": "none"}, "notes_on_the_results": {"notes": ["The undoped crystal's own electrons and holes change the coefficient by 10 μV/K or more up to 10²¹ per cm³ at 300 K, up to 10²¹ at 600 K and up to 10²¹ at 900 K, and the second set's often at heavier doping and lower temperature too. Those values, of which some even have their sign reversed, hang on the overlap, and on giving electrons and holes the same relaxation time. r²SCAN can close a real gap. HSE06 gives these bands no gap.", "The bands have an overlap of 0.36 eV, against an overlap of 0.35 eV without spin–orbit coupling. A narrow gap or an overlap can change much with the method, and these results with it.", "Within 0.3 eV of their top, the valence bands have maxima at a point near k = (0.5, 0.03, 0) (2 valleys, in one spin–orbit branch). Here k is in the reciprocal axes of the conventional cell. Valleys with a barrier of under 15 meV between them count as one. Where the coupling parts the spins, a valley that is named for a point may lie beside it.", "If the real crystal has a gap, even HSE06 may leave it too narrow or closed, since the structure was relaxed without one, which can move the bonds that set it.", "The undoped values hang on the overlap, and the coefficient above all on the assumption that electrons and holes have the same relaxation time. At 300, 600 and 900 K the two sets disagree even in its sign, so the bands alone don't settle it.", "The highest power factor is sought among the dopings of 10¹⁷ to 10²¹ per cm³ that give the coefficient the carriers' own sign, and leave the Fermi level within 0.5 eV of the overlap. At 300, 600 and 900 K it is still rising at one of those limits. At 300, 600 and 900 K its coefficient is under 100 μV/K in size, so the carriers' own conduction of heat would leave a poor thermoelectric."]}, "run_times": {"this_property": ["r²SCAN+SOC single point with band energies, 6 runs (11 atoms, 288 k-points): from 85 s (bands at 67 k-points) to 3.2 min (bands at 145 k-points) on 16 vCPUs (Intel Xeon), summing to 15 min.", "BoltzTraP2, band interpolation and Boltzmann transport (11 atoms, 24 bands, 649 irreducible k-points): 47 s on 4 vCPUs (AMD EPYC).", "BoltzTraP2, band interpolation and search for valleys (11 atoms, 24 bands, 649 irreducible k-points): 34 s on 4 vCPUs (AMD EPYC).", "Together these used 4.0 vCPU-hours."]}}